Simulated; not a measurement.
{"series": "recombinative desorption, as the site changes (reaction: Cl* + H* → HCl(g); crystal: Si; face: (001)-2×1; cover of the other sites: H; a guest atom: with one As atom just under the site)", "what_changes": "the site", "about": "These values are gathered from the members' own records, and the series may have further members that aren't given here. A pair of members is compared in the methods that have both. The methods disagree on it if two put it in opposite orders, each by more than any stated margin, and it's otherwise too close to tell if one is within that margin. Signs are counted likewise. A percentage is null where the mean size is within the margin. Agreement between methods doesn't show that they're right.", "quantities": [{"quantity": "the barrier from the lowest earlier minimum on the surface to the saddle, in eV", "methods_and_checks": ["Plane-wave PAW DFT on slabs in the DFT code, with no zero-point terms. A learned potential proposed the structures, r²SCAN+rVV10 converged them, and any other method is a single point on those. This sort of step missed our check against measurements. Against 6 measured barriers to the desorption of H₂ from Si, Ge and diamond, and of HCl and HBr from Ge, with zero-point terms added and the lowest of our mechanisms for each, r²SCAN+rVV10 was off by 0.33 eV on average (15% of their mean size), and too high in 4. On the same structures the error was 0.34 eV (15%) in HSE06-D3(BJ), 0.43 eV (19%) in rev-vdW-DF2, 0.49 eV (21%) in RPBE. Of 8 differences over 0.3 eV between those cases, r²SCAN+rVV10 had the right sign in 8, and was off by 0.63 eV (39%) on average. Most of the references rest on desorption peaks with an assumed prefactor, and are uncertain by about 15%. The largest misses, on diamond, are each for one mechanism. RPBE has no dispersion term, so can put a state that dispersion binds, as it does a large adsorbed molecule, far too high. The methods' agreement is therefore also counted without it."], "members": [{"member": "at neighbouring atoms of two dimers in one row (Si–Cl and Si–H)", "note": "The program warned of one of its states in HSE06-D3(BJ).", "r²SCAN+rVV10": 2.05, "HSE06-D3(BJ)": 1.95, "rev-vdW-DF2": 1.89, "RPBE": 1.77}, {"member": "at the two atoms of one dimer (Si–Cl and Si–H)", "note": "Its own record lists a doubt. The program warned of one of its states in HSE06-D3(BJ).", "r²SCAN+rVV10": 2.08, "HSE06-D3(BJ)": 2.11, "rev-vdW-DF2": 1.96, "RPBE": 1.93}], "agreement": {"margin": 0.03, "all methods but RPBE": {"on_each_member's_sign": {"agree": 2, "disagree": 0}, "on_each_pair's_order": {"agree": 0, "disagree": 0, "too_close_to_tell": 1}}, "all methods": {"on_each_member's_sign": {"agree": 2, "disagree": 0}, "on_each_pair's_order": {"agree": 0, "disagree": 0, "too_close_to_tell": 1}}, "HSE06-D3(BJ) against r²SCAN+rVV10": {"on_each_member's_sign": {"agree": 2, "disagree": 0}, "on_each_pair's_order": {"agree": 0, "disagree": 0, "too_close_to_tell": 1}, "mean_difference": -0.035, "mean_absolute_difference_as_percent_of_the_mean_size": 3.1, "mean_absolute_difference_in_changes_between_members_as_percent_of_their_mean_size": 433.3}, "rev-vdW-DF2 against r²SCAN+rVV10": {"on_each_member's_sign": {"agree": 2, "disagree": 0}, "on_each_pair's_order": {"agree": 0, "disagree": 0, "too_close_to_tell": 1}, "mean_difference": -0.14, "mean_absolute_difference_as_percent_of_the_mean_size": 6.8, "mean_absolute_difference_in_changes_between_members_as_percent_of_their_mean_size": 133.3}, "RPBE against r²SCAN+rVV10": {"on_each_member's_sign": {"agree": 2, "disagree": 0}, "on_each_pair's_order": {"agree": 0, "disagree": 0, "too_close_to_tell": 1}, "mean_difference": -0.215, "mean_absolute_difference_as_percent_of_the_mean_size": 10.4, "mean_absolute_difference_in_changes_between_members_as_percent_of_their_mean_size": 433.3}}}, {"quantity": "the largest rise on the whole way from the reactants to the products, any desorption included, in eV", "methods_and_checks": ["Plane-wave PAW DFT on slabs in the DFT code, with no zero-point terms. A learned potential proposed the structures, r²SCAN+rVV10 converged them, and any other method is a single point on those. This sort of step missed our check against measurements. Against 6 measured barriers to the desorption of H₂ from Si, Ge and diamond, and of HCl and HBr from Ge, with zero-point terms added and the lowest of our mechanisms for each, r²SCAN+rVV10 was off by 0.33 eV on average (15% of their mean size), and too high in 4. On the same structures the error was 0.34 eV (15%) in HSE06-D3(BJ), 0.43 eV (19%) in rev-vdW-DF2, 0.49 eV (21%) in RPBE. Of 8 differences over 0.3 eV between those cases, r²SCAN+rVV10 had the right sign in 8, and was off by 0.63 eV (39%) on average. Most of the references rest on desorption peaks with an assumed prefactor, and are uncertain by about 15%. The largest misses, on diamond, are each for one mechanism. RPBE has no dispersion term, so can put a state that dispersion binds, as it does a large adsorbed molecule, far too high. The methods' agreement is therefore also counted without it."], "members": [{"member": "at neighbouring atoms of two dimers in one row (Si–Cl and Si–H)", "note": "The program warned of one of its states in HSE06-D3(BJ).", "r²SCAN+rVV10": 2.18, "HSE06-D3(BJ)": 2.08, "rev-vdW-DF2": 2.03, "RPBE": 1.77}, {"member": "at the two atoms of one dimer (Si–Cl and Si–H)", "note": "Its own record lists a doubt. The program warned of one of its states in HSE06-D3(BJ).", "r²SCAN+rVV10": 2.17, "HSE06-D3(BJ)": 2.11, "rev-vdW-DF2": 2.02, "RPBE": 1.93}], "agreement": {"margin": 0.03, "all methods but RPBE": {"on_each_member's_sign": {"agree": 2, "disagree": 0}, "on_each_pair's_order": {"agree": 0, "disagree": 0, "too_close_to_tell": 1}}, "all methods": {"on_each_member's_sign": {"agree": 2, "disagree": 0}, "on_each_pair's_order": {"agree": 0, "disagree": 0, "too_close_to_tell": 1}}, "HSE06-D3(BJ) against r²SCAN+rVV10": {"on_each_member's_sign": {"agree": 2, "disagree": 0}, "on_each_pair's_order": {"agree": 0, "disagree": 0, "too_close_to_tell": 1}, "mean_difference": -0.08, "mean_absolute_difference_as_percent_of_the_mean_size": 3.7, "mean_absolute_difference_in_changes_between_members_as_percent_of_their_mean_size": null}, "rev-vdW-DF2 against r²SCAN+rVV10": {"on_each_member's_sign": {"agree": 2, "disagree": 0}, "on_each_pair's_order": {"agree": 0, "disagree": 0, "too_close_to_tell": 1}, "mean_difference": -0.15, "mean_absolute_difference_as_percent_of_the_mean_size": 6.9, "mean_absolute_difference_in_changes_between_members_as_percent_of_their_mean_size": null}, "RPBE against r²SCAN+rVV10": {"on_each_member's_sign": {"agree": 2, "disagree": 0}, "on_each_pair's_order": {"agree": 0, "disagree": 0, "too_close_to_tell": 1}, "mean_difference": -0.325, "mean_absolute_difference_as_percent_of_the_mean_size": 14.9, "mean_absolute_difference_in_changes_between_members_as_percent_of_their_mean_size": null}}}, {"quantity": "the reaction energy, in eV", "methods_and_checks": ["Plane-wave PAW DFT on slabs in the DFT code, with no zero-point terms. A learned potential proposed the structures, r²SCAN+rVV10 converged them, and any other method is a single point on those. This sort of step missed our check against measurements. Against 6 measured barriers to the desorption of H₂ from Si, Ge and diamond, and of HCl and HBr from Ge, with zero-point terms added and the lowest of our mechanisms for each, r²SCAN+rVV10 was off by 0.33 eV on average (15% of their mean size), and too high in 4. On the same structures the error was 0.34 eV (15%) in HSE06-D3(BJ), 0.43 eV (19%) in rev-vdW-DF2, 0.49 eV (21%) in RPBE. Of 8 differences over 0.3 eV between those cases, r²SCAN+rVV10 had the right sign in 8, and was off by 0.63 eV (39%) on average. Most of the references rest on desorption peaks with an assumed prefactor, and are uncertain by about 15%. The largest misses, on diamond, are each for one mechanism. RPBE has no dispersion term, so can put a state that dispersion binds, as it does a large adsorbed molecule, far too high. The methods' agreement is therefore also counted without it."], "members": [{"member": "at neighbouring atoms of two dimers in one row (Si–Cl and Si–H)", "note": "The program warned of one of its states in HSE06-D3(BJ).", "r²SCAN+rVV10": 2.18, "HSE06-D3(BJ)": 2.08, "rev-vdW-DF2": 2.03, "RPBE": 1.66}, {"member": "at the two atoms of one dimer (Si–Cl and Si–H)", "note": "Its own record lists a doubt. The program warned of one of its states in HSE06-D3(BJ).", "r²SCAN+rVV10": 2.17, "HSE06-D3(BJ)": 2.06, "rev-vdW-DF2": 2.02, "RPBE": 1.64}], "agreement": {"margin": 0.03, "all methods but RPBE": {"on_each_member's_sign": {"agree": 2, "disagree": 0}, "on_each_pair's_order": {"agree": 0, "disagree": 0, "too_close_to_tell": 1}}, "all methods": {"on_each_member's_sign": {"agree": 2, "disagree": 0}, "on_each_pair's_order": {"agree": 0, "disagree": 0, "too_close_to_tell": 1}}, "HSE06-D3(BJ) against r²SCAN+rVV10": {"on_each_member's_sign": {"agree": 2, "disagree": 0}, "on_each_pair's_order": {"agree": 0, "disagree": 0, "too_close_to_tell": 1}, "mean_difference": -0.105, "mean_absolute_difference_as_percent_of_the_mean_size": 4.8, "mean_absolute_difference_in_changes_between_members_as_percent_of_their_mean_size": null}, "rev-vdW-DF2 against r²SCAN+rVV10": {"on_each_member's_sign": {"agree": 2, "disagree": 0}, "on_each_pair's_order": {"agree": 0, "disagree": 0, "too_close_to_tell": 1}, "mean_difference": -0.15, "mean_absolute_difference_as_percent_of_the_mean_size": 6.9, "mean_absolute_difference_in_changes_between_members_as_percent_of_their_mean_size": null}, "RPBE against r²SCAN+rVV10": {"on_each_member's_sign": {"agree": 2, "disagree": 0}, "on_each_pair's_order": {"agree": 0, "disagree": 0, "too_close_to_tell": 1}, "mean_difference": -0.525, "mean_absolute_difference_as_percent_of_the_mean_size": 24.1, "mean_absolute_difference_in_changes_between_members_as_percent_of_their_mean_size": null}}}]}